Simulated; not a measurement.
{"formula": "Er2Ru3Ge5", "space_group": "Ibam", "property": "Mössbauer parameters", "of": {"nucleus": "99Ru"}, "method": {"name": "r²SCAN", "program": "our DFT code", "known_error": "In our tests its isomer shifts missed 11 measured ones by 0.06 mm/s on average, of a range of 1.9."}, "notes": ["The parameters are for atoms at rest. Velocities are for the γ ray of 89.4 keV. The coupling is eQVzz, for the excited level's tabulated quadrupole moment Q of +231 mb (Stone, IAEA, INDC(NDS)-0833, 2021). A site's number counts its element's sites in the structure's order.", "The isomer shift is against Ru metal, from the density at the nucleus by a straight line that is fitted to the measured shifts of 11 sites. Four of those are complex ions, which we calculated in salts of our own choice. We haven't compared this nucleus's calculated couplings with measured ones. Any hyperfine field from the 4f moments of Er is left out.", "Where the asymmetry is near 1, the signs and Vzz's axis say little.", "The remaining notes are on the crystal's structure and ground state.", "Er is calculated as trivalent, with its 4f electrons held in the core, so their moment and levels are left out. Its PAW file is pslibrary's, regenerated with an added f projector that was set by agreement with VASP."], "caution": "The crystal's structure or ground state is in some doubt; see the notes after the results.", "structure": {"cell": {"a": 9.764, "b": 12.407, "c": 5.707}, "sites": [["Er", "8j", 0.2308, 0.3596, 0], ["Ru", "4a", 0, 0, 0.25], ["Ru", "8j", 0.0915, 0.6478, 0], ["Ge", "4b", 0.5, 0, 0.25], ["Ge", "8g", 0, 0.2068, 0.25], ["Ge", "8j", 0.1758, 0.0877, 0]], "relaxed_in": "r²SCAN", "starting_structure": "a calculated one from the Materials Project"}, "values": {"sites": {"Ru1": {"isomer_shift_mm_per_s": -0.5, "quadrupole_coupling_mm_per_s": 0.49, "Vzz_1e21_V_per_m2": 6.37, "asymmetry": 0.9, "Vzz_axis": "along b (towards a neighbouring Ge)"}, "Ru2": {"isomer_shift_mm_per_s": -0.41, "quadrupole_coupling_mm_per_s": -0.37, "Vzz_1e21_V_per_m2": -4.81, "asymmetry": 0.56, "Vzz_axis": "along a"}}, "mean_isomer_shift_mm_per_s": -0.44}, "ground_state": {"method": "r²SCAN", "program": "our DFT code", "energy_above_hull_meV_per_atom": 0, "magnetic_order_without_4f_moments": "none"}, "notes_on_the_results": {"notes": ["By Löwdin's projections, Ru1's d orbitals hold 7.49 electrons, and dxy + dx²−y² − (dxz + dyz)/2 − dz² is +0.12, with z along the axis of Vzz; Ru2's d orbitals hold 7.55 electrons, and dxy + dx²−y² − (dxz + dyz)/2 − dz² is −0.18, with z along the axis of Vzz. These counts move charge from anions to cations, so they compare only between sites with like neighbours, and to about 0.03 electron. A positive imbalance makes Vzz more positive, but uneven p orbitals, which aren't counted, often outweigh it.", "The remaining notes are on the crystal's structure and ground state.", "Learned potentials relaxed some other structures of this formula and put them higher, and DFT didn't calculate them, so one may still be lower."]}, "run_times": {"this_property": ["Our DFT code, r²SCAN single point with electric field gradients, 2 runs (20 atoms): 26 s (288 k-points) and 40 s (576 k-points) on 16 vCPUs (AMD EPYC).", "Our DFT code, r²SCAN single point (20 atoms, 288 k-points): 35 s on 16 vCPUs (AMD EPYC).", "Together these used 27 vCPU-minutes."]}}